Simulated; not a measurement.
{"formula": "BaSr2(PO4)2", "space_group": "R-3m", "property": "orbital make-up of the electronic states", "method": {"name": "r²SCAN, with Löwdin's projections of the states", "program": "our DFT code", "known_error": "In our tests on 61 crystals, our DFT code and VASP agreed within 0.05 eV on a centre and 1 point on a share nine times in ten, but another choice of orbitals often changes a share by 10 to 60% of itself, and typically moves a centre by 0.1 eV, or by 0.3 for an early metal's d and 0.7 for a metal's p."}, "notes": ["Our DFT code projects the states on free atoms' orbitals, made orthogonal by Löwdin's method, and our own script averages over energy, so counts and shares are approximate.", "A shell's centre is the mean energy of the middle 80% of its filled states, over all its element's atoms, and its marks are the means around their 10% and 90% points. Its count includes its share of the bonds, so a formally empty shell has one too.", "What a shell has below the lowest energy that is counted, as in the 2s bands of N, O and F, is left out, so its count can be short.", "Energies are from the valence-band top, and states are counted down to −12 eV, or −17 for Ba 5p. A shell may have gaps between its marks, so its centre is a mean and needn't be a level. Weight in a distant band can pull a mark far out, and the centre too.", "The shares of the highest filled and the lowest empty state are means over any states that are degenerate with them. Those within 0.3 eV can differ, since a flatter band nearby can outweigh that state.", "The rest of the states lies in shells that aren't named, such as most elements' outer s, or in no orbital, as between the atoms. At the lowest empty state it is so large that the named shells are a poor description. Most metals' empty p shells aren't projected on, so their neighbours' counts and shares take in part of that weight.", "The empty d shells of Ba and Sr are projected on for the shares, and not for the counts.", "The d shells of Ba and Sr are wide enough to take in part of the neighbours' states, so their weight in the filled states can be too high.", "These states are calculated without spin–orbit coupling, which would split Ba 5p.", "The remaining notes are on the crystal's structure and ground state.", "The gap in r²SCAN is typically 20 to 30% too narrow, by our tests."], "structure": {"cell": {"a": 5.448, "c": 20.258}, "sites": [["Ba", "3a", 0, 0, 0], ["Sr", "6c", 0, 0, 0.208], ["P", "6c", 0, 0, 0.4101], ["O", "6c", 0, 0, 0.3341], ["O", "18h", 0.1541, 0.8459, 0.5636]], "relaxed_in": "r²SCAN", "starting_structure": "a calculated one from the Materials Project"}, "values": {"filled_shells": {"Ba 5p": {"electrons_per_atom": 5.9, "centre_eV": -9.7, "lower_mark_eV": -9.8, "upper_mark_eV": -7.6}, "P 3p": {"electrons_per_atom": 1.0, "centre_eV": -4.62, "lower_mark_eV": -5.1, "upper_mark_eV": -3.1}, "O 2p": {"electrons_per_atom": 5.2, "centre_eV": -2.29, "lower_mark_eV": -5.4, "upper_mark_eV": -0.3}}, "shares_within_0.3_eV_of_the_valence_band_top_percent": {"O 2p": 96, "Sr 4d": 1, "Ba 5d": 1, "the rest": 2}, "shares_within_0.3_eV_of_the_conduction_band_bottom_percent": {"Sr 4d": 71, "P 3p": 5, "O 2p": 3, "Ba 5d": 3, "the rest": 18}, "shares_of_the_highest_filled_state_percent": {"O 2p": 98, "the rest": 1}, "shares_of_the_lowest_empty_state_percent": {"Ba 5d": 11, "P 3p": 2, "O 2p": 1, "the rest": 86}}, "ground_state": {"method": "r²SCAN", "program": "our DFT code", "energy_above_hull_meV_per_atom": 13, "magnetic_order": "none"}, "notes_on_the_results": {"notes": ["The highest energy at which Ba 5p holds most of the states is −9.58 eV, and the next band begins 2.05 eV above that."]}, "run_times": {"this_property": ["Our DFT code, r²SCAN single point with density of states, 2 runs (13 atoms, 6×6×6 k-mesh, 12×12×12 k-mesh for the density of states): 16 s each on 16 vCPUs (AMD EPYC).", "Of these, the runs added for the analysis of the shells (methods run: r²SCAN) used 4.3 vCPU-minutes.", "Of these, the runs added for the analysis of the band edges (methods run: r²SCAN) used 4.3 vCPU-minutes.", "A calculation may also rest on runs that weren't added for it."]}}